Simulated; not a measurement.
{"formula": "NiCuSb2", "space_group": "P-3m1", "property": "surface energy and work function", "of": {"face": "(1 0 -1 1)", "terminations": ["Sb, with Cu at 0.17 Å beneath it as cut", "Ni, with Sb at 1.28 Å beneath it as cut"]}, "method": {"name": "r²SCAN on a slab", "program": "dft", "known_error": "In our r²SCAN tests, work functions were 0.2 eV too low on average and up to 0.7 (37 faces of 16 crystals), and five elements' mean surface energies within 21% of measurement; compounds' are untested."}, "notes": ["The slab has no spin, so any moment that Ni would take up at the face is left out.", "The surface stress is rough: in our test on one face of a metal, it went from 0.8 to 1.9 N/m with the mesh and the thickness.", "The cut breaks 11.9 Ni–Sb (2.61 Å), 7.9 Cu–Sb (2.73 Å) and 4.0 Ni–Cu (2.55 Å) bonds per nm², for the two new faces together.", "The slab's two sides differ, so its energy and stress are their means, and any pair of numbers is in the order of the terminations.", "The slab is bare and stoichiometric. A learned potential (PET-OMat) chose its cut and starting positions, from which r²SCAN relaxed it, with its middle held. A reconstruction may have been missed, and no other thickness was tried.", "The values leave out spin–orbit coupling."], "structure": {"cell": {"a": 4.064, "c": 5.109}, "sites": [["Ni", "1a", 0, 0, 0], ["Cu", "1b", 0, 0, 0.5], ["Sb", "2d", "1/3", "2/3", 0.2255]], "relaxed_in": "r²SCAN", "starting_structure": "a measured one from the Crystallography Open Database", "slab": {"atoms": 20, "thickness_A": 14.5, "surface_cell": {"a": 4.06, "b": 6.53, "gamma": 71.9}}}, "values": {"mean_surface_energy_J_per_m2": 0.95, "work_function_eV": [4.63, 4.36], "mean_tensile_surface_stress_averaged_over_directions_N_per_m": 0.8, "outer_atoms_move_out_from_slab_middle_A": [{"Sb": -0.02}, {"Ni": -0.36}]}, "ground_state": {"method": "r²SCAN", "program": "dft", "energy_above_hull_meV_per_atom": 14, "magnetic_order": "none"}, "notes_on_the_results": {"notes": ["Another cut of this face gives 0.89 J/m²."]}, "run_times": {"this_property": ["The learned potential PET-OMat, first guess at the structure, which DFT may not use (4 atoms): 11 s on 4 vCPUs (AMD EPYC).", "The learned potential PET-OMat, screening and relaxations of candidate slabs, 4 runs (at most 112 atoms): from 23 s (1 face) to 2.4 min (12 faces) on 16 vCPUs, summing to 3.8 min.", "r²SCAN relaxation in a fixed cell, 5 runs (cell with vacuum): from 8 s (12 atoms, 81 k-points, 4 steps) to 74 s (24 atoms, 54 k-points, 4 steps) on 16 vCPUs, summing to 3.2 min.", "r²SCAN single point, 6 runs: from 19 s (8 atoms, 1,456 k-points) to 2.7 min (40 atoms, 63 k-points, cell with vacuum) on 16 vCPUs, summing to 5.2 min.", "r²SCAN single point, 4 runs: from 9 s (4 atoms, 2,548 k-points) to 1.9 min (4 atoms, 4,508 k-points) on 4 vCPUs, summing to 3.0 min.", "Together these used 3.5 vCPU-hours.", "These runs were for 5 cuts of its faces together."]}}